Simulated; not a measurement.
{"material": "amorphous SiO₂/largely crystalline HfO₂ with an oxide layer of 75% Ga and 25% Tl", "family": "dipole layers between amorphous silica and largely crystalline hafnia", "design": {"dopant": "Tl", "codopant": "Ga", "share": 75}, "added_cations_1e14_per_cm2": {"Ga": 5.44, "Tl": 1.81}, "method": "Learned potentials made this structure. NEP89 quenched the two films, and PET-MAD relaxed them, and then, with every mass set to 25 u, melted the middle of the stack at 5000 K, held it at 3200 K for 4.5 ps, cooled it to 1400 K in 9 ps and then to 100 K, and relaxed it. r²SCAN at 500 eV (PAW, Γ point, dipole correction) then relaxed it for up to 12 steps, towards 0.12 eV/Å. Atoms tagged 0 stayed where the potentials put them, and those tagged 2 moved as one body. The undoped stacks' and crystalline oxides' values were calculated beforehand in the DFT code, with the same PAW files. A threshold shift is the vacuum step of a blank, which is the same stack with a layer of HfO₂, less this stack's.", "check_against_measurements": "This method missed its check: for six elements, differences between mean shifts were 0.32 V off, where 0.25 was allowed and predicting no change gives 0.44. That supports a large change's direction, and not its size. The other quantities are unchecked. No measured shift was compared for Ga. No measured shift was compared for Tl.", "limits": "There is no silicon channel, gate metal or fixed charge, and the layer was put at the interface by hand. The potentials have no explicit long-range electrostatics. PET-MAD's energies favour large dipoles more than r²SCAN's do, so it probably exaggerates differences between layers. The slab's free faces can set its gap. The melt's height is fixed by an assumed volume for each oxide, which the added thickness mostly repeats.", "note": "This is one small glass. Its step scatters from glass to glass by 0.6 to 1.2 V, depending on the layer, so only the mean of many is a prediction. A state's shares are as the DFT code divides it among the atoms, and another division would give other shares.", "zero_of_the_shifts": "The blank only adds HfO₂ to HfO₂, which should shift nothing, yet its vacuum step lies 0.26 ± 0.05 V from that of the stack with no layer, for an unknown cause. So the zero of these shifts is unsure by about that much, and those from the blank were mostly more negative than the measured ones.", "threshold_shift_of_all_cells_V": {"mean": -0.435, "standard_error": 0.077, "cells": 125, "mean_from_the_stack_with_no_layer": -0.174}, "r2SCAN": {"vacuum_step_hafnia_less_silica_eV": -2.633, "slab_gap_eV": 2.765, "highest_filled_state_shares": {"O": 0.8, "Si": 0.04, "Hf": 0.0, "Ga": 0.0, "Tl": 0.15}, "lowest_empty_state_shares": {"O": 0.39, "Si": 0.0, "Hf": 0.61, "Ga": 0.0, "Tl": 0.0}, "threshold_shift_V": 0.771, "largest_force_left_eV_per_angstrom": 4.565, "dopants": {"Ga": {"effective_coordination_number": 4.24, "oxygen_bond_angstrom": 1.868, "share_of_its_oxygens_on_Si": 0.48, "share_of_its_oxygens_on_Hf": 0.56}, "Tl": {"effective_coordination_number": 4.82, "oxygen_bond_angstrom": 2.714, "share_of_its_oxygens_on_Si": 1.0, "share_of_its_oxygens_on_Hf": 0.0}}, "Si_O_Si_bridges": 41, "oxygens_on_one_Si": 14, "O_O_bonds": 0}, "structure_from_the_learned_potentials": {"cell_angstrom": [10.5, 10.5, 28.0], "elements": "O O O O Si O Si O O O O O Si O O Si Si Si O Si Si O O O Si O Si O O Si O O O Si O O O O O Si Si O O Si O O O O O Si Si O O O O O O Si Si O Si O O O Si Si O O Si O O Si O Hf Hf O O O O O O O O O O O O Hf O O Hf Hf O O O Hf Hf O O Hf O Hf Hf O Hf Hf Hf Hf O O Hf O Hf O O O O O O O O O O Hf O O O O Hf Hf Hf Hf O O O O Hf O Hf O O Hf O O Ga Ga Tl O O Ga O Ga O O Ga O O O O Tl Ga O", "tags": "010011110010000101000110111100010010000011101100100010111111000110101101212112222211122112221222111211121121112222121111211121222112122222212111111111111111111111", "positions_angstrom": [[7.958, 3.794, 7.418], [6.241, 8.739, 9.886], [5.118, 6.359, 5.117], [9.864, 5.05, 5.867], [2.843, 9.76, 9.301], [0.758, 2.847, 9.544], [3.954, 3.466, 10.534], [6.11, 10.28, 12.102], [9.252, 0.925, 7.569], [0.346, 1.408, 5.436], [4.845, 2.074, 10.322], [6.62, 9.999, 7.431], [1.799, 3.466, 8.38], [5.679, 4.941, 7.206], [5.818, 0.955, 5.258], [1.505, 7.837, 11.125], [1.825, 1.175, 6.113], [6.076, 8.726, 11.54], [1.164, 7.209, 6.324], [4.845, 2.131, 5.809], [5.746, 4.946, 5.574], [6.693, 3.443, 9.456], [6.984, 2.203, 11.744], [1.703, 10.051, 6.119], [0.79, 1.297, 10.202], [4.865, 7.749, 11.866], [0.301, 4.478, 14.518], [2.931, 1.62, 14.167], [5.318, 7.782, 7.447], [0.31, 5.913, 6.898], [3.46, 8.271, 5.772], [2.861, 3.277, 11.665], [8.858, 8.914, 8.598], [5.643, 9.071, 8.38], [2.593, 8.975, 10.698], [2.117, 8.838, 8.198], [7.311, 4.863, 5.109], [4.976, 3.59, 5.057], [1.847, 2.175, 7.401], [2.095, 8.552, 6.599], [9.367, 7.47, 9.244], [7.462, 9.61, 14.992], [7.399, 0.826, 9.514], [9.296, 1.217, 5.939], [6.905, 7.104, 15.056], [3.215, 3.774, 9.081], [4.357, 10.012, 8.698], [9.771, 6.56, 7.924], [8.349, 6.659, 10.126], [6.4, 3.652, 7.89], [5.002, 7.804, 5.847], [8.697, 2.614, 5.363], [0.243, 7.78, 10.124], [8.28, 0.032, 5.39], [9.955, 0.434, 9.913], [4.897, 0.028, 16.378], [4.763, 4.83, 10.969], [8.771, 0.069, 8.872], [6.834, 1.053, 12.901], [2.246, 6.404, 11.168], [6.719, 10.214, 5.794], [3.318, 1.574, 5.536], [5.481, 2.404, 7.319], [0.912, 1.213, 11.786], [0.305, 7.542, 13.984], [8.514, 4.124, 5.921], [2.114, 0.672, 9.481], [6.064, 8.851, 5.169], [6.486, 2.003, 10.224], [7.5, 6.04, 17.633], [1.253, 4.799, 7.631], [7.594, 8.23, 14.142], [6.296, 2.378, 21.119], [8.905, 9.454, 18.826], [7.761, 2.376, 22.512], [10.237, 9.38, 17.346], [2.397, 0.688, 19.127], [1.043, 5.878, 21.122], [1.043, 9.383, 21.119], [1.046, 2.382, 21.129], [9.019, 9.392, 20.921], [3.807, 7.632, 22.878], [2.745, 1.844, 16.942], [0.057, 2.522, 17.365], [5.068, 6.128, 17.019], [6.613, 4.124, 22.941], [3.77, 9.393, 20.922], [1.019, 7.71, 17.376], [2.239, 7.671, 19.133], [3.805, 4.13, 22.889], [5.183, 7.627, 21.412], [7.766, 5.875, 22.511], [2.557, 4.135, 18.494], [1.368, 7.631, 22.931], [9.021, 2.379, 20.93], [5.177, 0.629, 21.411], [3.507, 5.369, 15.505], [4.77, 3.845, 15.799], [8.013, 1.735, 16.888], [10.427, 0.631, 21.414], [4.974, 0.414, 19.179], [6.379, 0.483, 17.563], [3.503, 9.394, 18.876], [6.618, 7.626, 22.937], [3.633, 6.145, 18.762], [4.371, 1.75, 15.382], [7.766, 9.38, 22.508], [3.626, 2.312, 18.704], [10.273, 0.606, 19.183], [7.168, 8.958, 17.741], [2.515, 5.878, 22.508], [6.293, 9.378, 21.122], [2.514, 2.38, 22.516], [9.053, 4.13, 22.885], [0.048, 5.812, 17.477], [1.361, 0.628, 22.94], [5.904, 1.567, 14.121], [8.41, 0.926, 13.335], [9.447, 3.986, 15.292], [10.218, 4.04, 19.331], [9.052, 0.628, 22.886], [9.803, 7.6, 19.208], [4.975, 4.387, 19.164], [9.052, 5.662, 18.826], [6.61, 0.629, 22.937], [0.651, 3.481, 13.351], [3.803, 0.631, 22.885], [1.365, 4.132, 22.943], [10.43, 7.631, 21.409], [8.958, 2.285, 18.808], [6.096, 4.336, 17.526], [10.429, 4.128, 21.417], [7.743, 3.881, 18.672], [9.02, 5.881, 20.925], [9.057, 7.632, 22.878], [3.773, 5.876, 20.925], [2.514, 9.383, 22.506], [3.77, 2.383, 20.93], [5.178, 4.125, 21.416], [5.426, 2.348, 17.626], [6.294, 5.874, 21.126], [1.129, 0.572, 17.443], [4.837, 7.744, 19.208], [9.328, 8.344, 14.099], [0.997, 4.181, 17.512], [9.394, 2.267, 15.77], [0.014, 4.821, 11.084], [0.983, 8.146, 12.662], [2.307, 9.426, 17.238], [9.134, 10.285, 14.515], [1.575, 4.47, 15.624], [6.587, 7.41, 16.833], [10.493, 5.952, 13.89], [7.736, 0.638, 19.162], [3.916, 6.186, 11.91], [10.376, 0.74, 15.445], [3.66, 5.924, 13.733], [2.646, 6.462, 17.0], [7.283, 8.126, 12.557], [7.277, 5.305, 11.75], [1.932, 2.258, 12.822], [1.038, 7.825, 15.363]]}, "structure_after_r2SCAN": {"cell_angstrom": [10.5, 10.5, 28.0], "elements": "O O O O Si O Si O O O O O Si O O Si Si Si O Si Si O O O Si O Si O O Si O O O Si O O O O O Si Si O O Si O O O O O Si Si O O O O O O Si Si O Si O O O Si Si O O Si O O Si O Hf Hf O O O O O O O O O O O O Hf O O Hf Hf O O O Hf Hf O O Hf O Hf Hf O Hf Hf Hf Hf O O Hf O Hf O O O O O O O O O O Hf O O O O Hf Hf Hf Hf O O O O Hf O Hf O O Hf O O Ga Ga Tl O O Ga O Ga O O Ga O O O O Tl Ga O", "tags": "010011110010000101000110111100010010000011101100100010111111000110101101212112222211122112221222111211121121112222121111211121222112122222212111111111111111111111", "positions_angstrom": [[7.958, 3.794, 7.418], [6.3, 8.744, 9.862], [5.118, 6.359, 5.117], [9.864, 5.05, 5.867], [2.842, 9.782, 9.271], [0.739, 2.838, 9.522], [3.97, 3.504, 10.528], [6.396, 10.204, 12.106], [9.252, 0.925, 7.569], [0.346, 1.408, 5.436], [4.888, 2.107, 10.466], [6.62, 9.999, 7.431], [1.799, 3.466, 8.38], [5.679, 4.941, 7.206], [5.818, 0.955, 5.258], [1.495, 7.857, 10.987], [1.825, 1.175, 6.113], [6.153, 8.673, 11.508], [1.164, 7.209, 6.324], [4.845, 2.131, 5.809], [5.746, 4.946, 5.574], [6.708, 3.414, 9.464], [7.155, 2.116, 11.774], [1.703, 10.051, 6.119], [0.778, 1.264, 10.112], [4.817, 7.858, 11.763], [0.212, 4.35, 14.279], [3.081, 1.466, 13.81], [5.318, 7.782, 7.447], [0.31, 5.913, 6.898], [3.46, 8.271, 5.772], [2.849, 3.42, 11.659], [8.858, 8.914, 8.598], [5.643, 9.071, 8.38], [2.56, 9.05, 10.687], [2.117, 8.838, 8.198], [7.311, 4.863, 5.109], [4.976, 3.59, 5.057], [1.847, 2.175, 7.401], [2.095, 8.552, 6.599], [9.355, 7.482, 9.21], [7.542, 9.617, 14.947], [7.385, 0.817, 9.512], [9.296, 1.217, 5.939], [6.656, 7.2, 15.22], [3.229, 3.735, 9.07], [4.357, 10.012, 8.698], [9.771, 6.56, 7.924], [8.353, 6.719, 10.155], [6.4, 3.652, 7.89], [5.002, 7.804, 5.847], [8.697, 2.614, 5.363], [0.268, 7.806, 9.97], [8.28, 0.032, 5.39], [9.925, 0.423, 9.891], [4.821, -0.367, 16.499], [4.818, 4.865, 10.874], [8.744, 0.059, 8.848], [7.047, 0.959, 12.925], [2.279, 6.453, 10.965], [6.719, 10.214, 5.794], [3.318, 1.574, 5.536], [5.481, 2.404, 7.319], [0.974, 1.102, 11.675], [0.237, 7.382, 13.756], [8.514, 4.124, 5.921], [2.103, 0.689, 9.37], [6.064, 8.851, 5.169], [6.521, 1.992, 10.262], [7.304, 6.072, 17.623], [1.253, 4.799, 7.631], [7.48, 8.142, 14.217], [6.516, 2.32, 20.614], [9.037, 9.412, 18.363], [7.98, 2.318, 22.006], [10.129, 9.329, 16.679], [2.606, 0.637, 18.654], [1.262, 5.821, 20.617], [1.263, 9.325, 20.613], [1.265, 2.324, 20.623], [9.238, 9.334, 20.416], [4.027, 7.574, 22.372], [2.875, 1.795, 16.528], [0.298, 2.458, 17.016], [4.944, 5.834, 16.639], [6.833, 4.066, 22.436], [3.99, 9.335, 20.417], [1.085, 7.677, 17.025], [2.46, 7.636, 18.692], [4.025, 4.072, 22.383], [5.402, 7.569, 20.907], [7.985, 5.818, 22.005], [2.702, 4.096, 18.072], [1.588, 7.573, 22.425], [9.241, 2.322, 20.424], [5.396, 0.571, 20.906], [3.464, 5.211, 15.152], [4.77, 3.686, 15.295], [8.303, 1.468, 16.362], [10.647, 0.574, 20.908], [5.193, 0.507, 18.814], [6.609, 0.402, 17.102], [3.773, 9.486, 18.189], [6.838, 7.569, 22.432], [3.644, 6.045, 18.301], [4.374, 1.648, 15.13], [7.985, 9.322, 22.002], [3.823, 2.24, 18.29], [10.449, 0.478, 18.685], [7.273, 8.956, 17.541], [2.735, 5.821, 22.002], [6.512, 9.32, 20.617], [2.733, 2.322, 22.011], [9.272, 4.073, 22.38], [0.027, 5.755, 16.972], [1.581, 0.571, 22.435], [6.109, 1.361, 14.172], [8.609, 0.924, 13.578], [9.347, 3.856, 15.028], [10.358, 4.034, 18.862], [9.272, 0.57, 22.381], [10.028, 7.576, 18.708], [5.162, 4.158, 18.728], [9.11, 5.615, 18.332], [6.83, 0.571, 22.431], [0.472, 3.217, 13.196], [4.023, 0.574, 22.379], [1.584, 4.075, 22.437], [10.65, 7.574, 20.904], [9.177, 2.223, 18.231], [6.178, 4.228, 17.032], [10.649, 4.07, 20.911], [7.965, 3.779, 17.928], [9.24, 5.824, 20.42], [9.277, 7.575, 22.373], [3.992, 5.818, 20.42], [2.734, 9.325, 22.001], [3.99, 2.326, 20.425], [5.397, 4.067, 20.911], [5.567, 2.216, 17.046], [6.514, 5.817, 20.62], [1.184, 0.582, 16.936], [5.123, 7.676, 18.402], [9.239, 8.097, 14.119], [1.06, 4.139, 17.18], [9.261, 2.047, 14.8], [0.04, 4.892, 10.89], [0.81, 8.102, 12.459], [2.264, 9.372, 16.808], [9.376, 9.938, 14.746], [1.548, 4.34, 15.266], [6.187, 7.436, 17.059], [10.442, 5.799, 13.599], [7.89, 0.648, 18.689], [3.939, 6.26, 11.702], [10.686, 0.736, 15.049], [3.616, 5.962, 13.483], [2.578, 6.335, 16.606], [7.201, 7.946, 12.627], [7.33, 5.258, 11.707], [1.936, 2.216, 12.646], [1.109, 7.694, 15.028]]}, "run_times": ["melt and quench of 2 cells with the learned potential PET-MAD, 64 runs (162 atoms): 3,101 to 7,456 s each on 4 vCPUs (AMD EPYC, Intel Xeon).", "r²SCAN relaxation, 126 runs (162 atoms): 112 to 1,014 s each on 16 vCPUs (AMD EPYC, Intel Xeon).", "HSE06 single point, 4 runs (162 atoms): 435 to 557 s each on 16 vCPUs (AMD EPYC)."]}